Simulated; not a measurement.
{"formula": "ScTiNiIr", "space_group": "F-43m", "property": "orbital make-up of the electronic states", "method": {"name": "r²SCAN, with Löwdin's projections of the states", "program": "our DFT code", "known_error": "In our tests on 61 crystals, our DFT code and VASP agreed within 0.05 eV on a centre and 1 point on a share nine times in ten, but another choice of orbitals often changes a share by 10 to 60% of itself, and typically moves a centre by 0.1 eV, or by 0.3 for an early metal's d and 0.7 for a metal's p."}, "notes": ["Our DFT code projects the states on free atoms' orbitals, made orthogonal by Löwdin's method, and our own script averages over energy, so counts and shares are approximate.", "A shell's centre is the mean energy of the middle 80% of its filled states, over all its element's atoms, and its marks are the means around their 10% and 90% points. Its count includes its share of the bonds, so a formally empty shell has one too.", "Energies are from the Fermi level, and states are counted down to −12 eV, or −17 for Sc 3d and Ti 3d. A shell may have gaps between its marks, so its centre is a mean and needn't be a level. Weight in a distant band can pull a mark far out, and the centre too.", "Densities of states are of both spins, and are converged to about 5%, except beside narrow peaks and in dips. Those at the Fermi level are averaged over about 0.1 eV, so beside a steep edge they take in its tail.", "The rest of the states lies in shells that aren't named, such as most elements' outer s, or in no orbital, as between the atoms. Most metals' empty p shells aren't projected on, so their neighbours' counts and shares take in part of that weight.", "The d shell of Sc is wide enough to take in part of the neighbours' states, so its weight in the filled states and at the Fermi level can be too high.", "These states are calculated without spin–orbit coupling, which would split Ir 5d."], "caution": "The crystal's structure or ground state is in some doubt; see the notes after the results.", "values": {"filled_shells": {"Sc 3d": {"electrons_per_atom": 2.0, "centre_eV": -2.98, "lower_mark_eV": -4.9, "upper_mark_eV": -0.7}, "Ti 3d": {"electrons_per_atom": 2.8, "centre_eV": -2.56, "lower_mark_eV": -4.6, "upper_mark_eV": -0.4}, "Ni 3d": {"electrons_per_atom": 8.8, "centre_eV": -2.37, "lower_mark_eV": -3.7, "upper_mark_eV": -1.3}, "Ir 5d": {"electrons_per_atom": 8.0, "centre_eV": -3.65, "lower_mark_eV": -4.6, "upper_mark_eV": -2.1}}, "states_at_the_fermi_level_per_eV_per_atom": 0.6, "mean_states_per_eV_per_atom_in_ranges_from_the_fermi_level": {"−1.5 to 0 eV": 0.52, "−0.3 to 0 eV": 0.52, "0 to 0.3 eV": 0.83, "0 to 1.5 eV": 1.36}, "shares_at_the_fermi_level_percent": {"Ti 3d": 36, "Ni 3d": 25, "Sc 3d": 13, "Ir 5d": 9, "the rest": 17}, "states_at_the_fermi_level_per_eV_per_atom_of_its_element": {"Sc 3d": 0.31, "Ti 3d": 0.87, "Ni 3d": 0.61, "Ir 5d": 0.22}}, "structure": {"cell": {"a": 6.241}, "sites": [["Sc", "4a", 0, 0, 0], ["Ti", "4b", 0.5, 0.5, 0.5], ["Ni", "4c", 0.25, 0.25, 0.25], ["Ir", "4d", 0.75, 0.75, 0.75]], "relaxed_in": "r²SCAN", "starting_structure": "a calculated one from the Alexandria database"}, "ground_state": {"method": "r²SCAN", "program": "our DFT code", "energy_above_hull_meV_per_atom": 51, "magnetic_order": "antiferromagnetic"}, "notes_on_the_results": {"notes": ["Within 1.5 eV of the Fermi level the density of states, per eV and atom and averaged over about 0.1 eV, is highest (2.05) at +1.30 eV. Within 1.5 eV of the Fermi level it is lowest (0.35) at −1.05 eV.", "The remaining notes are on the crystal's structure and ground state.", "Only some starts reach its moments, and DFT often gives such a metal moments that the real one lacks, so this one's may not be real."]}, "run_times": {"this_property": ["Our DFT code, r²SCAN single point with density of states (8 atoms, 10×10×10 k-mesh, 18×18×18 k-mesh for the density of states, spin-polarised): 2.7 min on 16 vCPUs (AMD EPYC)."]}}